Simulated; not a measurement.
{"formula": "KMnBr5", "space_group": "P-1", "property": "refractive index and optical absorption", "method": {"name": "r²SCAN+U+rVV10 by independent particles, moved to HSE06's gap, without excitons, local fields, phonons or spin–orbit coupling", "program": "dft", "known_error": "We have no test on magnets, and in our tests on 54 other crystals with direct gaps over 1.2 eV, it missed the refractive index measured below the gap by 3% on average."}, "notes": ["HSE06 can hold up moments and open a false gap in a compound that is really a metal, as many with one d electron or a mixed valence are.", "The onsets share the error of HSE06's gap. We have no test on such magnets, and in our tests on 44 magnetic insulators of 3d metals HSE06 missed the measured gap by 0.7 eV on average.", "Coordinates of k are in the reciprocal axes of the conventional cell.", "The remaining notes are on the crystal's structure and ground state.", "In our tests on five chlorides and bromides, the gap in r²SCAN with a U was up to 1.5 eV too narrow.", "r²SCAN+U+rVV10 can choose the wrong magnetic order, or give one to a crystal that really has none."], "caution": "Some of these results are doubtful; see the notes after them.", "values": {"refractive_index_at_long_wavelengths": 2.31, "electronic_permittivity": 5.33, "refractive_index_at_589_nm": 2.57, "refractive_index_at_589_nm_by_polarisation": {"at 16° from c": 2.34, "at 54° from a": 2.69, "at 26° from b": 2.9}, "birefringence_at_long_wavelengths": 0.275, "birefringence_at_589_nm": 0.56, "abbe_number": null, "onset_of_direct_absorption_at_1_per_μm_eV": 1.45, "onset_above_band_gap_eV": 0.17, "onset_of_direct_absorption_at_10_per_μm_eV": 1.79, "direct_absorption_at_589_nm_per_μm": 21, "efficiency_of_an_ideal_solar_cell_0.5_μm_thick_by_direct_absorption_percent": 28.2}, "structure": {"cell": {"a": 7.085, "b": 7.308, "c": 9.878, "alpha": 72.05, "beta": 72.97, "gamma": 63}, "sites": [["K", "2i", 0.3929, 0.4138, 0.3269], ["Mn", "1a", 0, 0, 0], ["Mn", "1b", 0, 0, 0.5], ["Br", "2i", 0.0751, 0.1025, 0.7319], ["Br", "2i", 0.0895, 0.6287, 0.6218], ["Br", "2i", 0.1921, 0.6289, 0.9896], ["Br", "2i", 0.3807, 0.9112, 0.3896], ["Br", "2i", 0.4342, 0.8753, 0]], "relaxed_in": "r²SCAN+U+rVV10 (U = 1.7 eV on Mn)", "starting_structure": "a calculated one from the Alexandria database"}, "ground_state": {"method": "r²SCAN+U+rVV10", "program": "dft", "energy_above_hull_meV_per_atom": 75, "magnetic_order": "ferromagnetic"}, "notes_on_the_results": {"notes": ["Every transition is moved up by 0.77 eV, which makes the least direct gap 1.36 eV, as in HSE06. The band gap in HSE06 is 1.28 eV, and without a phonon or the flip of a spin nothing is absorbed between the two.", "The transition across r²SCAN+U+rVV10's least direct gap, at the zone-boundary point k = (0.5, 0.5, 0.5), is forbidden or nearly so: its Kane energy 2|p|²/m is under 0.01 eV. No transition at that point up to 3.0 eV higher has a mean Kane energy of 1 eV.", "Some polarisation reaches 1 per μm at 1.42 eV, and at 1.73 eV all of them do, a spread of 0.31 eV. The first polarisation lies at 60° from a and the last at 21° from a, 81° apart.", "Up to 8 eV, the mean ε₂, smoothed by 0.1 eV, has peaks of 4.7 at 2.3 eV, 5.0 at 3.3 eV and 2.5 at 5.0 eV.", "Light of 589 nm lies above the direct gap, so the index there is the real part of a complex one, which we haven't tested and which can change fast with the wavelength. The mean index doesn't rise from 656 nm to 486, where it is 2.62 and 1.86, so it has no Abbe number.", "Sunlight (AM1.5G) offers 36.4 mA/cm² above the band gap of 1.28 eV, of which a film 500 nm thick on a mirror, with no reflection at its front, absorbs 31.3 by direct transitions. With only the radiative loss of a perfect absorber with that gap, a film's efficiency would be 28.2%. That is as uncertain as the absorption near the edge.", "The shift exceeds the gap that it corrects, so the strength of the absorption near the edge is uncertain. Where that absorption is strong, the index is uncertain too, even at long wavelengths. In a magnet one shift for all transitions is crude, and those within an ion's own shell, which colour many such crystals, are missing.", "The remaining notes are on the crystal's structure and ground state.", "The crystal's relaxation began in space group C2/c with 14 atoms in the primitive cell, and didn't keep that symmetry."]}, "run_times": {"this_property": ["HSE06 single point with band energies (14 atoms, 18 k-points, bands at 8 k-points, spin-polarised): 68 s on 16 vCPUs (Intel Xeon).", "r²SCAN+U+rVV10 single point with independent-particle optics (14 atoms, 108 k-points, 148 bands, k·p interpolation between the k-points, spin-polarised): 2.7 min on 16 vCPUs (Intel Xeon).", "r²SCAN+U+rVV10 single point with independent-particle optics (14 atoms, 108 k-points, 1 k-point for the optics, 33 empty bands, spin-polarised): 99 s on 16 vCPUs (Intel Xeon).", "Together these used 87 vCPU-minutes."]}}